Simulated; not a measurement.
{"formula": "Sc3Ir2Zn", "space_group": "P4/mmm", "property": "optical response and colour of a metal", "method": {"name": "r²SCAN", "program": "dft", "known_error": "In our tests on 21 metals, its reflectance near 633 nm missed the measured one by 4 percentage points in the median, but by 19 to 28 in copper, TiN and AuAl₂, and in an earlier test by 38 in VN."}, "notes": ["The spectrum is that of independent particles, without local fields or spin–orbit coupling. The free electrons' damping isn't calculated, but taken as 0.1 eV. The transitions between bands are smeared by 0.1 eV, and their lifetimes, which would smooth peaks and dips, are left out.", "A reflectance is a flat surface's at normal incidence, and the colour is that of its mirror reflection in daylight. They and ε are means over polarisations. The film is free-standing and has that mean ε, and the sunlight is AM1.5G. The sphere is far smaller than the wavelength, and a value for a range is a mean over photon energy. The dip is the lowest clear local minimum from 390 to 750 nm, and its place is only rough.", "The lowest plasmon is taken as the first energy at which ε₁ rises through zero with an ε₂ under 2, or under 5 if that zero is sharp. The strongest peak of energy loss can lie far higher. Over 8 eV ε₁ often grazes zero, so the plasmon can be many eV wide, and another zero could have counted. Its energy hasn't been tested against measurement."], "structure": {"cell": {"a": 3.197, "c": 10.087}, "sites": [["Sc", "1a", 0, 0, 0], ["Sc", "2g", 0, 0, 0.323], ["Ir", "2h", 0.5, 0.5, 0.1646], ["Zn", "1d", 0.5, 0.5, 0.5]], "relaxed_in": "r²SCAN", "starting_structure": "a calculated one from the Alexandria database"}, "values": {"unscreened_plasma_energy_of_free_electrons_eV": 3.77, "least_unscreened_plasma_energy_over_polarisations_eV": 3.51, "polarisation_of_plasmon_and_onset": "along c", "lowest_plasmon_eV": 13.08, "interband_onset_eV": null, "reflectance_percent": {"450 nm": 40, "550 nm": 48, "633 nm": 58, "650 nm": 59}, "permittivity_at_633_nm": {"ε1": -5.9, "ε2": 15}, "dip_in_reflectance": {"wavelength_nm": 390, "reflectance_percent": 33}, "interband_ε2": {"0.5 eV": 50, "0.75 eV": 44, "1 eV": 48, "1.25 eV": 37, "1.5 eV": 26, "2 eV": 14, "3 eV": 8.5, "5 eV": 16}, "plasmonic_quality_−ε1/ε2_at_633_nm": 0.38, "colour_CIELAB": {"L*": 76, "a*": 4, "b*": 12, "C*": 12}, "sunlight_absorbed_by_an_opaque_piece_percent": 42, "daylight_through_a_10_nm_film_percent": 35, "width_of_hyperbolic_range_eV": 0.0, "absorption_of_a_small_sphere_in_water_um2_per_um3": {"400 to 700 nm": 21, "700 to 1350 nm": 4.6}, "mean_interband_ε2_from_800_to_2500_nm": 41}, "ground_state": {"method": "r²SCAN", "program": "dft", "energy_above_hull_meV_per_atom": 3, "magnetic_order": "none"}, "notes_on_the_results": {"notes": ["The free electrons' plasma energy is 3.77 eV (3.5 across c and 4.2 along c). The plasmon is given for light polarised along c, where the crystal conducts best. That polarisation's ε₁ first rises through zero at 0.69 eV, but with an ε₂ of 15 that is too damped to count as a plasmon. The lowest zero that is sharp, or has little loss, is the plasmon at 13.08 eV.", "Up to 8 eV, the mean ε₂ of the transitions between bands has a local peak of 19 at 4.6 eV. For light polarised along c, the ε₂ of the transitions between bands is already over 1 at 0.3 eV, the lowest energy that is looked at, so no onset is given. A clear window, in which it stays under 1 just above the plasmon, is looked for only where the plasmon lies under 5 eV.", "At 633 nm, depending on the polarisation, it reflects 55% across c and 63% along c, a contrast of 8 points.", "Between 0.5 and 5 eV, a small sphere of it in water absorbs with its most prominent peak at 2.92 eV, where its cross-section for each volume is 26 μm² per μm³ and ε is 0.14 + 7.3i for the polarisation that absorbs most. By 5 eV that cross-section has risen further, to 33. The sphere's plasmon needs ε₁ near −3.5 and a small ε₂.", "From 2.36 eV to 2.90 eV, ε₁ is negative for one polarisation and positive for another, and that is the widest of several such stretches. But to count as hyperbolic it has to be larger in size than ε₂ in both, and no such range is 0.05 eV wide. Within that stretch it comes nearest at 2.60 eV, where ε is 3.5 + 8.8i across c and −3.7 + 9.6i along c."]}, "run_times": {"this_property": ["r²SCAN single point with independent-particle optics (6 atoms, 588 k-points, 147-point k-mesh for the optics, 98 bands, k·p interpolation between the k-points): 56 s on 4 vCPUs (AMD EPYC)."]}}